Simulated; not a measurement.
{"formula": "Ca2Ir3AgSn4", "space_group": "P-4m2", "property": "plasma frequency and Fermi velocity", "method": {"name": "r²SCAN", "program": "The DFT code and BoltzTraP2 26.3.1", "known_error": "In our tests on 28 metals, its plasma frequencies missed the measured ones by 13% in the median and were mostly too high, most of all in the magnets Fe and FeSn, at 1.7 and 2.6 times the measured."}, "notes": ["BoltzTraP2 interpolated the bands from 594 irreducible k-points. The sums over the Fermi surface are at 300 K, without spin–orbit coupling. The plasma frequency is Drude's, unscreened. All electrons are taken to have one mean free path λ, which isn't calculated. Correlations that make electrons heavier are left out."], "structure": {"cell": {"a": 4.469, "c": 11.046}, "sites": [["Ca", "2g", 0, 0.5, 0.2534], ["Ir", "1a", 0, 0, 0], ["Ir", "2g", 0, 0.5, 0.6306], ["Ag", "1b", 0.5, 0.5, 0], ["Sn", "1c", 0.5, 0.5, 0.5], ["Sn", "1d", 0, 0, 0.5], ["Sn", "2g", 0, 0.5, 0.8647]], "relaxed_in": "r²SCAN", "starting_structure": "a calculated one from the Alexandria database"}, "values": {"plasma_frequency_eV": 3.96, "rms_fermi_velocity_1e5_m_per_s": 4.93, "resistivity_times_mean_free_path_1e-16_ohm_m2": 16.1, "lowest_plasma_frequency_eV": 2.83, "highest_plasma_frequency_eV": 4.41, "resistivity_times_mean_free_path_along_best_axis_1e-16_ohm_m2": 13.2, "resistivity_times_mean_free_path_along_worst_axis_1e-16_ohm_m2": 29.1}, "ground_state": {"method": "r²SCAN", "program": "dft", "energy_above_hull_meV_per_atom": 93, "magnetic_order": "none"}, "notes_on_the_results": {"notes": ["The plasma frequency is 4.41 eV in the ab plane and 2.83 along c, with a root mean square of 3.96. On their own k-mesh, these sums have 0.54 states per eV and atom at the Fermi level.", "The resistivity times λ is 13.2 × 10⁻¹⁶ Ω m² in the ab plane and 29.1 along c, with a harmonic mean of 16.1."]}, "run_times": {"this_property": ["r²SCAN single point with band energies (10 atoms, 196 k-points, bands at 50 k-points): 46 s on 4 vCPUs (Intel Xeon).", "r²SCAN single point with band energies, 6 runs (10 atoms, 196 k-points): from 11 s (bands at 105 k-points) to 51 s (bands at 320 k-points) on 16 vCPUs, summing to 2.4 min.", "BoltzTraP2, band interpolation and Boltzmann transport, 4 runs (10 atoms): from 4 s (8 bands, 50 irreducible k-points) to 7 s (9 bands, 594 irreducible k-points) on 4 vCPUs (AMD EPYC), summing to 19 s.", "Together these used 43 vCPU-minutes."]}}